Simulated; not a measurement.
{"formula": "Rb2Pa2UTe6", "space_group": "C2/m", "property": "Bader charges", "method": {"name": "r²SCAN+rVV10, with Bader's analysis of the density", "program": "our DFT code", "known_error": "In our tests on over 100 crystals, our DFT code's and VASP's mean charges of an element differed by 0.01 e in the median, and by about 0.3 e at most, in perchlorates, where our DFT code's match a calculation with all the electrons."}, "notes": ["A Bader charge is not an oxidation state: in a salt it's usually smaller, and in an alloy it also counts how the atoms share the space.", "Our own script averages the atoms' charges, and gives any maximum of the density on a bond between two like atoms of a non-metal or metalloid to those atoms.", "Electrons between the atoms, as in an electride, count as an atom's unless the density has a maximum there.", "The values leave out spin–orbit coupling.", "The remaining notes are on the crystal's structure and ground state.", "Few compounds of Pa have been made, so a missing competing phase is likelier than usual.", "A partly filled 5f shell has several states in r²SCAN, and a calculation can end in one that is up to 0.1 eV per atom above the lowest, with another gap and another ranking of the magnetic orders. In our tests, r²SCAN's volumes for metals with moments on uranium, plutonium or americium ran from 6% too small to 15% too large.", "The ground state's moments on protactinium and uranium are the spins alone, without the orbital moments that spin–orbit coupling brings. The real moments on protactinium and uranium, and their order, may be quite different, and in many such metals they vanish.", "DFT can miss strong correlation in the 5f bands of protactinium and uranium, so the real states at the Fermi level may be quite different.", "r²SCAN+rVV10 can give a metal moments that are too large, or that the real one lacks, and can choose the wrong order."], "caution": "The crystal's structure or ground state is in some doubt; see the notes after the results.", "structure": {"cell": {"a": 7.538, "b": 13.448, "c": 9.125, "beta": 107.05}, "sites": [["Rb", "4g", 0, 0.1628, 0], ["Pa", "4h", 0, 0.3292, 0.5], ["U", "2c", 0, 0, 0.5], ["Te", "4i", 0.2758, 0, 0.2971], ["Te", "8j", 0.2403, 0.1662, 0.7094]], "relaxed_in": "r²SCAN+rVV10", "starting_structure": "a calculated one from the Alexandria database"}, "values": {"mean_charges_e": {"Rb": 0.79, "Pa": 1.81, "U": 1.67, "Te": -1.15}, "mean_basin_volumes_Å3": {"Rb": 30.5, "Pa": 24.0, "U": 24.3, "Te": 48.8}}, "ground_state": {"method": "r²SCAN+rVV10", "program": "our DFT code", "energy_above_hull_meV_per_atom": 30, "magnetic_order": "ferromagnetic", "kind_of_order_is_decided_in_this_method": false}, "notes_on_the_results": {"notes": ["The basins leave out 4% of the cell, where the density is under 0.001 electrons per bohr³.", "The remaining notes are on the crystal's structure and ground state.", "The magnetic order is undecided, since the lowest states are too close to rank with confidence."]}, "run_times": {"this_property": ["Our DFT code, r²SCAN+rVV10 single point with Bader charges (11 atoms, 288 k-points, spin-polarised): 6.5 min on 16 vCPUs (Intel Xeon)."]}}